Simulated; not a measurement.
{"series": "Cl in place of Co at the grain boundaries of CoSi (B20)", "what_changes": "the boundary", "about": "These values are gathered from the members' own records, and the series may have further members that aren't given here. A pair of members is compared in the methods that have both. The methods disagree on it if two put it in opposite orders, each by more than any stated margin, and it's otherwise too close to tell if one is within that margin. Signs are counted likewise. A percentage is null where the mean size is within the margin. Agreement between methods doesn't show that they're right.", "quantities": [{"quantity": "segregation energy, in eV: the guest's lowest form at the boundary less its lowest in the bulk, so negative where it's bound", "methods_and_checks": ["A guest is kept to its named sort of site, in the bulk too, though it may prefer another. In our tests on 6 cases in conducting compounds, twice the area moved the lowest segregation energy by 0.03 eV on average (3% of the mean size, and at most 0.05 eV), and the change in the work of separation by 0.02 eV on average (2% of the mean size, and at most 0.03 eV). Harder searches on other potentials found a form over 0.05 eV lower, in the bulk or at the boundary, in 1 of 20 random cases, and on the faces in 1 of 20. The wider cells were of NiAl, RuAl and TiN, the searches were in those, ZrN and TaN, and neither had a silicide or an antisite. The perfect crystal's energy, from which a segregation energy counts, is corrected to a cell of 432 sites, by r²SCAN's change there, in every method. Too few measurements could be compared to pass or fail our segregation energies in conducting compounds. Against the only one, a loosely measured free energy in NiAl, r²SCAN bound the guest too strongly, by 438% of the measured size."], "members": [{"member": "(110) twin boundary"}, {"member": "Σ5 (210) twin boundary"}, {"member": "Σ3 (112) twin boundary"}, {"member": "Σ3 (111) twin boundary"}]}, {"quantity": "change in the ideal work of separation, in eV for each guest, when the boundary is parted into two free faces, with the guest in its lowest form on or just under either face", "methods_and_checks": ["A guest is kept to its named sort of site, in the bulk too, though it may prefer another. In our tests on 6 cases in conducting compounds, twice the area moved the lowest segregation energy by 0.03 eV on average (3% of the mean size, and at most 0.05 eV), and the change in the work of separation by 0.02 eV on average (2% of the mean size, and at most 0.03 eV). Harder searches on other potentials found a form over 0.05 eV lower, in the bulk or at the boundary, in 1 of 20 random cases, and on the faces in 1 of 20. The wider cells were of NiAl, RuAl and TiN, the searches were in those, ZrN and TaN, and neither had a silicide or an antisite. Too few measurements could be compared to pass or fail our changes to cohesion in conducting compounds. r²SCAN had the right sign for 0 of 2 guests that mechanical tests find to strengthen NiAl's boundaries, or for 2 of 2 with the guest left where the cut finds it. No other compound was checked."], "members": [{"member": "(110) twin boundary"}, {"member": "Σ5 (210) twin boundary"}, {"member": "Σ3 (112) twin boundary"}, {"member": "Σ3 (111) twin boundary"}]}]}